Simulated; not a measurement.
{"formula": "Bi3AsS6", "space_group": "Cmc2_1", "property": "surface energy and band edges", "of": {"face": "(1 1 0)", "termination": "S, with Bi at 0.45 Å beneath it as cut"}, "method": {"name": "r²SCAN+rVV10 on a slab, with HSE06 for the band edges that are marked so", "program": "dft", "known_error": "In our tests on ten faces, ionisation energies were on average 0.4 eV off in HSE06 and 0.8 in r²SCAN, and up to 1.1 and 1.7 too low (MgO), and seven faces' affinities 0.3 and 0.4 eV off on average, and up to 0.9 and 1.2; the surface energy is untested."}, "notes": ["The cut breaks 10.0 Bi–S (2.77 to 2.94 Å) bonds per nm², for the two new faces together.", "The slab is bare and stoichiometric. A learned potential (PET-OMat) chose its cut and starting positions, from which r²SCAN+rVV10 relaxed it, with its middle held. A reconstruction may have been missed.", "The remaining notes are on the crystal's structure and ground state.", "Without spin–orbit coupling, the gap in r²SCAN+rVV10 of a compound of Pb, Bi or Po can be far wider than the real one, as it is in PbTe and Bi₂Te₃.", "With spin–orbit coupling a gap in r²SCAN+rVV10 is usually too narrow, so it needn't be nearer the real one than the gap without."], "caution": "Some of these results are doubtful; see the notes after them.", "structure": {"cell": {"a": 10.864, "b": 13.618, "c": 6.904}, "sites": [["Bi", "4a", 0, 0.1069, 0], ["Bi", "8b", 0.192, 0.3888, 0.025], ["As", "4a", 0, 0.3324, 0.5966], ["S", "4a", 0, 0.2688, 0.2079], ["S", "4a", 0, 0.4721, 0.8176], ["S", "8b", 0.1556, 0.2451, 0.7356], ["S", "8b", 0.169, 0.0266, 0.2393]], "relaxed_in": "r²SCAN+rVV10", "starting_structure": "a calculated one from the Alexandria database", "slab": {"atoms": 60, "thickness_A": 25.5, "surface_cell": {"a": 6.9, "b": 8.71, "gamma": 90.0}}}, "values": {"surface_energy_J_per_m2": 0.37, "ionisation_energy_eV": 5.68, "electron_affinity_eV": 4.1, "ionisation_energy_hse06_eV": 5.9, "electron_affinity_hse06_eV": 3.96, "gap_at_face_eV": 1.58, "tensile_surface_stress_averaged_over_directions_N_per_m": 0.2, "outer_atoms_move_out_from_slab_middle_A": {"S": 0.06}}, "ground_state": {"method": "r²SCAN+rVV10", "program": "dft", "energy_above_hull_meV_per_atom": 89, "magnetic_order": "none"}, "notes_on_the_results": {"notes": ["The values leave out spin–orbit coupling, which takes the crystal's gap from 1.58 to 1.10 eV, and can move both band edges.", "Another cut of this face, which the learned potential puts about as low or lower, wasn't calculated to the end or failed a check."]}, "run_times": {"this_property": ["The learned potential PET-OMat, first guess at the structure, which DFT may not use (20 atoms): 11 s on 4 vCPUs (Intel Xeon).", "The learned potential PET-OMat, screening and relaxations of candidate slabs, 3 runs (at most 128 atoms): from 2.2 min (1 face) to 10 min (13 faces) on 16 vCPUs (AMD EPYC), summing to 15 min.", "r²SCAN+rVV10 relaxation in a fixed cell, 8 runs (cell with vacuum): from 28 s (40 atoms, 6 k-points, 7 steps) to 76 s (100 atoms, 3 k-points, 8 steps) on 16 vCPUs, summing to 5.8 min.", "r²SCAN+rVV10 single point, 10 runs (cell with vacuum): from 16 s (40 atoms, 4 k-points) to 46 s (100 atoms, 6 k-points) on 16 vCPUs, summing to 4.2 min.", "r²SCAN+rVV10 single point, 3 runs (20 atoms): from 24 s (3×3×3 k-mesh) to 31 s (30 k-points) on 4 vCPUs (Intel Xeon), summing to 86 s.", "r²SCAN+rVV10 single point with band energies, 3 runs (cell with vacuum): from 40 s (60 atoms, 9 k-points, bands at 16 k-points) to 4.4 min (100 atoms, 6 k-points, bands at 14 k-points) on 16 vCPUs, summing to 5.9 min.", "r²SCAN+rVV10 single point with band energies, 2 runs (20 atoms, bands at 1 k-point): 22 s (3×3×3 k-mesh) and 28 s (36 k-points) on 4 vCPUs (Intel Xeon).", "HSE06 single point with band energies (20 atoms, 36 k-points, bands at 4 k-points): 51 s on 32 vCPUs (Intel Xeon).", "HSE06 single point, 2 runs (cell with vacuum): 80 s (40 atoms, 4 k-points) and 2.9 min (60 atoms, 2 k-points) on 16 vCPUs (Intel Xeon).", "Together these used 9.9 vCPU-hours.", "These runs were for 5 cuts of its faces together."]}}